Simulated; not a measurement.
{"formula": "CaYON", "space_group": "P4/mmm", "property": "refractive index and optical absorption", "method": {"name": "r²SCAN by independent particles, moved to HSE06's gap, without excitons, local fields, phonons or spin–orbit coupling", "program": "dft", "known_error": "In our tests on 54 crystals with direct gaps over 1.2 eV, it missed the refractive index measured below the gap by 3% on average, while Abbe numbers were about a quarter too high, and absorption near the edge was often only half the measured."}, "notes": ["The onsets share the error of HSE06's gap. In our tests on 150 semiconductors to which it gave 1 to 4 eV, HSE06 missed the measured gap by 0.3 eV on average, and was up to about 1 eV too narrow in ionic ones.", "The remaining notes are on the crystal's structure and ground state.", "The gap in r²SCAN is typically 20 to 30% too narrow, by our tests."], "structure": {"cell": {"a": 3.424, "c": 4.867}, "sites": [["Ca", "1a", 0, 0, 0], ["Y", "1d", 0.5, 0.5, 0.5], ["O", "1c", 0.5, 0.5, 0], ["N", "1b", 0, 0, 0.5]], "relaxed_in": "r²SCAN", "starting_structure": "a calculated one from the Open Quantum Materials Database"}, "values": {"refractive_index_at_long_wavelengths": 2.35, "electronic_permittivity": 5.54, "refractive_index_at_589_nm": 2.62, "refractive_index_at_589_nm_by_polarisation": {"across c": 2.76, "along c": 2.33}, "birefringence_at_long_wavelengths": 0.24, "birefringence_at_589_nm": 0.438, "abbe_number": null, "onset_of_direct_absorption_at_1_per_μm_eV": 1.76, "onset_above_band_gap_eV": 0.01, "onset_of_direct_absorption_at_10_per_μm_eV": 2.41, "direct_absorption_at_589_nm_per_μm": 5.2, "efficiency_of_an_ideal_solar_cell_0.5_μm_thick_by_direct_absorption_percent": 27.4}, "ground_state": {"method": "r²SCAN", "program": "dft", "energy_above_hull_meV_per_atom": 51, "magnetic_order": "none"}, "notes_on_the_results": {"notes": ["Every transition is moved up by 0.62 eV, which makes the least direct gap 1.75 eV, as in HSE06. That is also its band gap.", "The transition across r²SCAN's least direct gap, at Γ, is allowed: its Kane energy 2|p|²/m is 2.40 eV, as a mean over polarisations (3.6 across c and 0.00 along c). That is summed over the 2 transitions within about 0.03 eV of the lowest.", "Some polarisation reaches 1 per μm at 1.75 eV, and at 2.60 eV all of them do, a spread of 0.85 eV. By axis, it is first reached at 1.75 eV across c and 2.60 eV along c.", "Light of 589 nm lies above the direct gap, so the index there is the real part of a complex one, which we haven't tested and which can change fast with the wavelength. The mean index doesn't rise from 656 nm to 486, where it is 2.65 and 2.55, so it has no Abbe number.", "Sunlight (AM1.5G) offers 21.1 mA/cm² above the band gap of 1.75 eV, of which a film 500 nm thick on a mirror, with no reflection at its front, absorbs 20.5. With only the radiative loss of a perfect absorber with that gap, a film's efficiency would be 27.4%."]}, "run_times": {"this_property": ["HSE06 single point (4 atoms, 256 k-points): 5 s on 16 vCPUs (AMD EPYC).", "r²SCAN single point with independent-particle optics, 2 runs (4 atoms, 256 k-points): 4 s (1 k-point for the optics, 17 empty bands) and 13 s (23 empty bands) on 4 vCPUs (AMD EPYC).", "Together these used 2.5 vCPU-minutes."]}}